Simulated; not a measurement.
{"formula": "ScPd2Pt5", "space_group": "I4/mmm", "property": "electric field gradients and quadrupole couplings", "method": {"name": "r²SCAN", "program": "our DFT code", "known_error": "These runs use's own PAW data, which differ from the ground state's."}, "notes": ["The gradients are for atoms at rest. Vzz is the tensor's principal value of largest size. A coupling is the size of eQVzz/h, for the isotope's tabulated quadrupole moment Q (Stone, IAEA, INDC(NDS)-0833, 2021). A site's number counts its element's sites in the structure's order.", "Spin–orbit coupling is left out, which can move the gradients at and beside Pt. In our tests it moved some heavy elements' by next to nothing, and Bi's in Bi₂Se₃ by over half."], "caution": "Some of these results are doubtful; see the notes after them.", "structure": {"cell": {"a": 3.947, "c": 15.871}, "sites": [["Sc", "2a", 0, 0, 0], ["Pd", "4e", 0, 0, 0.254], ["Pt", "2b", 0, 0, 0.5], ["Pt", "8g", 0, 0.5, 0.124]], "relaxed_in": "r²SCAN", "starting_structure": "a guess, made by putting other elements into another crystal's structure, and relaxing or resizing it with learned potentials"}, "values": {"sites": {"Sc": {"Vzz_1e21_V_per_m2": -0.6, "asymmetry": 0.0, "isotope": "45Sc", "quadrupole_coupling_size_MHz": 3.21, "highest_NQR_line_MHz": 0.689}, "Pd": {"Vzz_1e21_V_per_m2": 0.82, "asymmetry": 0.0, "isotope": "105Pd", "quadrupole_coupling_size_MHz": 13.1, "highest_NQR_line_MHz": 3.92}, "Pt1": {"Vzz_1e21_V_per_m2": -6.32, "asymmetry": 0.0, "Vzz_axis": "along c"}, "Pt2": {"Vzz_1e21_V_per_m2": -3.07, "asymmetry": 0.82, "Vzz_axis": "at right angles to c"}}}, "ground_state": {"method": "r²SCAN", "program": "our DFT code", "energy_above_hull_meV_per_atom": 0, "magnetic_order": "none"}, "notes_on_the_results": {"notes": ["By Löwdin's projections in our DFT code, Pt1's d orbitals hold 8.93 electrons, and dxy + dx²−y² − (dxz + dyz)/2 − dz² is +0.12, with z along the axis of Vzz; Pt2's d orbitals hold 8.99 electrons, and dxy + dx²−y² − (dxz + dyz)/2 − dz² is +0.09, with z along the axis of Vzz. These counts move charge from anions to cations, so they compare only between sites with like neighbours, and to about 0.03 electron. A positive imbalance makes Vzz more positive, but uneven p orbitals, which aren't counted, often outweigh it.", "The gradient at Pd, Pt1 and Pt2 is what is left of large parts that cancel. In our repeats of gradients over 0.3 × 10²¹ V/m² that passed our other checks, our DFT code's and VASP's sizes differed by over a quarter at 3 of 36 sites of Pd.", "At Sc and Pd, a coarser mesh of k-points may change the gradient by up to a quarter, or by 0.04 × 10²¹ V/m² where it is small.", "We haven't compared a gradient at Pt1 and Pt2 with measurement, so the known error doesn't cover it.", "Where the asymmetry is near 1, Vzz's sign and axis say little."]}, "run_times": {"this_property": ["Our DFT code, r²SCAN single point with electric field gradients (8 atoms, 3,087 k-points): 2.2 min on 4 vCPUs (Intel Xeon).", "Our DFT code, r²SCAN single point with electric field gradients on a coarser k-mesh as a check (8 atoms, 1,600 k-points): 54 s on 4 vCPUs (Intel Xeon).", "Our DFT code, r²SCAN single point (8 atoms, 800 k-points): 22 s on 4 vCPUs (AMD EPYC).", "Together these used 14 vCPU-minutes."]}}